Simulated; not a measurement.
{"material": "amorphous B₃₄Al₃₃Si₃₃ oxide", "family": "silicate glasses and oxynitrides", "design": {"base": "Si", "second": "B", "second_percent": 34, "third": "Al", "third_percent": 33, "fourth": null, "fourth_percent": 0, "nitrogen": 0}, "nominal_atomic_percent": {"Al": 12.38, "B": 12.76, "O": 62.48, "Si": 12.38}, "method": "One cell of this glass, which learned potentials quenched from the melt and DFT then relaxed. One cell's values scatter about the glass's. Springs kept the hot anions from pairing. So fast a quench leaves more disorder than a real glass has, and the composition may really crystallise or unmix. VASP then calculated the cells in r²SCAN+rVV10 at one k-point, without spin. A cell counts as relaxed if no force is over 0.15 eV/Å. A learned potential proposes how the ions follow a strain or a field, and directions in which it slides are pinned. That can leave one cell's modulus a fifth too high. The moduli are Voigt's averages, an upper bound. Neighbours are counted within 1.32 times the cation's usual distance to its three nearest anions, and their means are over the cations. The mean bond length averages each kind of bond's median. The formation energy is from the elements' crystals and molecules, whose runs had their own cutoff and k-meshes, with no correction. The electrons' responses are plain r²SCAN's. The spectrum is of independent electrons on a finer mesh, with the empty bands raised by HSE06's shift. Tauc's line is fitted where α is 30,000 to 200,000 per cm, and no gap is given where it ends well below the cells' lowest transitions. The index is at 633 nm, from ε∞ in a finite field, with that spectrum's dispersion.", "check_against_measurements": {"summary": "Against measurements on dense films and bulk glasses of oxides and oxynitrides, this method's mean error, and its root-mean-square error in a change, were: density 1% low and 5% (45 cases); Young's modulus 18% low and 21% (29 cases); index 1% high and 3% (34 cases); dielectric constant κ 3% low and 37% (76 cases); Tauc gap 13% low and 23% (31 cases, and 1 with no value). Over amorphous materials of all sorts, they were 1% high and 2% for 50 bond lengths, and 1% high and 13% for 53 coordination numbers. No formation energy or thermal conductivity was compared.", "properties": {"density": {"bar": "met", "least_change_taken_as_resolved": "12%"}, "Young's modulus": {"bar": "missed, with an error in a change of 21% (23% among films), against a bar of 11% and 64% for predicting no change", "least_change_taken_as_resolved": "26%"}, "refractive index": {"bar": "missed, with an error in a change of 4.1% among films, against a bar of 3.5% and 19% for predicting no change", "least_change_taken_as_resolved": "7%"}, "dielectric constant κ": {"bar": "missed, with an error in a change of 37% (45% among films), against a bar of 15% and 90% for predicting no change", "least_change_taken_as_resolved": "57%"}, "Tauc gap": {"bar": "missed, with an error in a change of 23%, against a bar of 9% and 39% for predicting no change", "least_change_taken_as_resolved": "26%"}, "mean bond length": {"bar": "missed, with an error in a change of 2.7% among films, against a bar of 2% and 22% for predicting no change", "least_change_taken_as_resolved": "4%"}, "mean coordination number": {"bar": "missed, with an error in a change of 13% (15% among films), against a bar of 10% and 69% for predicting no change", "least_change_taken_as_resolved": "17%"}}}, "atoms_in_the_cell": {"Al": 12, "B": 12, "O": 60, "Si": 12}, "density_g_per_cm3": 2.283, "youngs_modulus_gpa": 58.949, "mean_coordination": 3.778, "mean_bond_length_angstrom": 1.623, "formation_energy_ev_per_atom": -2.872, "bulk_modulus_gpa": 36.005, "shear_modulus_gpa": 24.019, "failures": [], "structure_from_the_learned_potential": {"cubic_cell_side_angstrom": 10.849, "positions_angstrom": {"Al": [[4.199, 3.146, 9.295], [10.393, 10.01, 4.203], [4.618, 0.963, 2.589], [6.309, 8.25, 7.998], [8.73, 0.501, 9.969], [8.46, 6.881, 6.898], [9.8, 5.649, 8.834], [3.313, 5.485, 10.531], [0.951, 7.573, 10.472], [8.332, 4.656, 0.771], [0.711, 5.406, 6.897], [0.429, 1.529, 10.53]], "B": [[6.237, 10.733, 3.684], [8.019, 10.453, 5.293], [7.641, 4.225, 7.54], [7.018, 0.074, 7.31], [6.656, 1.482, 9.506], [0.57, 8.466, 2.406], [7.784, 7.414, 1.421], [10.355, 0.389, 1.733], [3.266, 5.661, 7.771], [1.849, 10.729, 2.323], [9.19, 8.436, 9.238], [4.065, 6.983, 2.06]], "O": [[8.621, 7.274, 5.245], [5.828, 10.388, 2.329], [8.386, 3.097, 7.506], [3.747, 4.923, 8.868], [5.324, 4.549, 2.384], [1.47, 0.368, 9.86], [9.228, 9.669, 9.706], [4.608, 9.474, 0.233], [8.171, 8.002, 8.342], [7.292, 1.244, 10.665], [7.359, 0.704, 8.512], [1.791, 0.293, 7.239], [9.157, 3.839, 2.078], [3.268, 3.83, 3.924], [0.388, 7.863, 1.246], [9.832, 4.802, 10.441], [7.253, 10.053, 4.22], [0.508, 3.311, 3.65], [9.941, 1.768, 9.176], [10.601, 8.218, 3.587], [10.737, 4.152, 8.024], [2.016, 6.111, 7.788], [6.292, 9.8, 7.313], [4.863, 8.018, 2.433], [4.123, 5.857, 6.754], [6.429, 4.328, 6.914], [8.163, 5.377, 8.124], [3.899, 6.662, 0.756], [0.804, 0.124, 4.825], [5.698, 2.344, 9.167], [9.722, 10.619, 2.702], [3.702, 10.33, 8.826], [2.42, 8.281, 9.938], [4.917, 7.961, 8.971], [1.49, 5.749, 10.428], [3.494, 6.253, 3.077], [3.061, 0.335, 2.516], [10.189, 6.442, 7.219], [9.842, 0.843, 0.541], [6.997, 8.433, 0.9], [4.129, 3.938, 0.104], [5.494, 0.904, 4.113], [5.142, 2.093, 1.466], [1.029, 3.124, 10.811], [0.879, 0.683, 1.727], [9.95, 5.639, 3.81], [10.176, 7.434, 9.567], [8.243, 7.527, 2.705], [1.389, 4.863, 5.461], [0.572, 5.04, 1.774], [6.822, 3.955, 0.361], [6.526, 6.927, 6.774], [5.458, 5.371, 4.726], [9.229, 9.918, 5.452], [8.07, 6.359, 0.671], [10.597, 1.887, 6.607], [7.583, 0.558, 6.186], [2.073, 2.28, 5.531], [1.494, 9.431, 2.675], [3.004, 2.121, 8.674]], "Si": [[1.089, 1.098, 6.043], [4.357, 4.981, 3.593], [9.298, 7.114, 3.837], [5.598, 9.04, 1.415], [5.455, 3.589, 1.095], [9.939, 2.69, 7.819], [5.643, 5.622, 6.294], [2.517, 0.578, 8.66], [1.812, 3.576, 4.625], [3.87, 8.976, 9.703], [10.422, 4.397, 2.889], [0.503, 4.579, 0.248]]}}, "structure_relaxed_by_dft": {"cubic_cell_side_angstrom": 10.838, "positions_angstrom": {"Al": [[4.184, 3.145, 9.274], [10.333, 9.984, 4.227], [4.584, 0.996, 2.602], [6.323, 8.235, 7.998], [8.714, 0.503, 9.937], [8.462, 6.88, 6.876], [9.8, 5.654, 8.822], [3.31, 5.477, 10.508], [0.959, 7.55, 10.456], [8.33, 4.671, 0.755], [0.723, 5.409, 6.886], [0.426, 1.494, 10.571]], "B": [[6.175, 10.731, 3.701], [7.962, 10.435, 5.285], [7.639, 4.222, 7.542], [7.024, 0.097, 7.299], [6.634, 1.474, 9.501], [0.579, 8.469, 2.387], [7.788, 7.422, 1.391], [10.282, 0.409, 1.748], [3.258, 5.674, 7.752], [1.817, 10.768, 2.306], [9.199, 8.433, 9.218], [4.064, 6.961, 2.069]], "O": [[8.603, 7.242, 5.214], [5.75, 10.391, 2.345], [8.394, 3.098, 7.498], [3.727, 4.907, 8.842], [5.338, 4.563, 2.363], [1.47, 0.337, 9.886], [9.237, 9.668, 9.683], [4.589, 9.461, 0.241], [8.177, 7.99, 8.329], [7.249, 1.19, 10.663], [7.378, 0.74, 8.491], [1.757, 0.268, 7.26], [9.152, 3.878, 2.082], [3.294, 3.792, 3.906], [0.397, 7.83, 1.244], [9.825, 4.805, 10.433], [7.193, 10.03, 4.217], [0.528, 3.294, 3.65], [9.945, 1.763, 9.175], [10.603, 8.232, 3.584], [10.741, 4.158, 8.028], [2.012, 6.137, 7.774], [6.329, 9.792, 7.329], [4.895, 7.983, 2.425], [4.13, 5.881, 6.749], [6.415, 4.326, 6.933], [8.167, 5.377, 8.116], [3.859, 6.643, 0.77], [0.771, 0.083, 4.842], [5.678, 2.334, 9.147], [9.678, 10.625, 2.736], [3.702, 10.317, 8.818], [2.422, 8.259, 9.913], [4.93, 7.944, 8.972], [1.486, 5.732, 10.396], [3.502, 6.24, 3.102], [3.006, 0.434, 2.524], [10.182, 6.435, 7.19], [9.774, 0.847, 0.549], [7.017, 8.482, 0.92], [4.141, 3.939, 0.089], [5.443, 0.92, 4.137], [5.143, 2.1, 1.473], [1.024, 3.099, 10.798], [0.823, 0.721, 1.712], [10.019, 5.645, 3.82], [10.183, 7.424, 9.547], [8.296, 7.491, 2.661], [1.44, 4.801, 5.495], [0.61, 5.015, 1.765], [6.836, 3.936, 0.341], [6.534, 6.925, 6.765], [5.471, 5.34, 4.725], [9.165, 9.876, 5.47], [8.015, 6.366, 0.614], [10.603, 1.899, 6.596], [7.544, 0.588, 6.152], [2.101, 2.213, 5.498], [1.493, 9.454, 2.613], [2.982, 2.107, 8.68]], "Si": [[1.088, 1.071, 6.044], [4.371, 4.961, 3.588], [9.321, 7.1, 3.822], [5.593, 9.044, 1.419], [5.463, 3.589, 1.08], [9.948, 2.693, 7.821], [5.645, 5.622, 6.29], [2.501, 0.562, 8.671], [1.842, 3.533, 4.62], [3.87, 8.958, 9.691], [10.444, 4.394, 2.888], [0.511, 4.561, 0.236]]}}, "run_times": ["melt and quench on the learned potential PET-MAD-S 1.6 (with VASP's single points, to correct its pressure), 6 runs (96 to 104 atoms): 5,415 to 9,594 s each on 4 vCPUs (AMD EPYC, Intel Xeon).", "r²SCAN+rVV10 relaxation in VASP, 6 runs (96 to 104 atoms): 299 to 595 s each on 16 vCPUs (AMD EPYC, Intel Xeon).", "r²SCAN response to a field in VASP, 4 runs (99 to 104 atoms): 935 to 1,406 s each on 16 vCPUs (AMD EPYC, Intel Xeon).", "r²SCAN response to a field in VASP (again, by damped steps, as the Born charges had missed their sum rule), 3 runs (99 to 101 atoms): 1,525 to 1,967 s each on 16 vCPUs (AMD EPYC).", "r²SCAN+rVV10 force constants in VASP, 4 runs (99 to 104 atoms): 338 to 864 s each on 16 vCPUs (AMD EPYC, Intel Xeon).", "r²SCAN+rVV10 elastic constants in VASP, 5 runs (96 to 101 atoms): 774 to 1,507 s each on 16 vCPUs (AMD EPYC, Intel Xeon).", "HSE06 levels in VASP, 4 runs (99 to 104 atoms): 114 to 183 s each on 16 vCPUs (AMD EPYC).", "r²SCAN optical spectrum in VASP, 4 runs (99 to 104 atoms): 418 to 500 s each on 16 vCPUs (AMD EPYC, Intel Xeon).", "r²SCAN+rVV10 elastic constants in VASP, with no result: 1,220 s on 16 vCPUs (AMD EPYC)."]}